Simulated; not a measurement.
{"formula": "Ba3Pd3Au", "space_group": "C2/m", "property": "electric field gradients and quadrupole couplings", "method": {"name": "r²SCAN", "program": "our DFT code", "known_error": "These runs use's own PAW data, which differ from the ground state's."}, "notes": ["The gradients are for atoms at rest. Vzz is the tensor's principal value of largest size. A coupling is the size of eQVzz/h, for the isotope's tabulated quadrupole moment Q (Stone, IAEA, INDC(NDS)-0833, 2021). A site's number counts its element's sites in the structure's order.", "Spin–orbit coupling is left out, which can move the gradients at and beside Au. In our tests it moved some heavy elements' by next to nothing, and Bi's in Bi₂Se₃ by over half."], "caution": "Some of these results are doubtful; see the notes after them.", "structure": {"cell": {"a": 11.709, "b": 4.592, "c": 16.208, "beta": 108.74}, "sites": [["Ba", "4i", 0.0386, 0, 0.2747], ["Ba", "4i", 0.1717, 0, 0.5762], ["Ba", "4i", 0.325, 0, 0.9035], ["Pd", "4i", 0.0518, 0, 0.9388], ["Pd", "4i", 0.3296, 0, 0.2784], ["Pd", "4i", 0.464, 0, 0.5744], ["Au", "4i", 0.3949, 0, 0.1291]], "relaxed_in": "r²SCAN", "starting_structure": "a calculated one from the Alexandria database"}, "values": {"sites": {"Ba1": {"Vzz_1e21_V_per_m2": 2.48, "asymmetry": 0.03, "isotope": "137Ba", "quadrupole_coupling_size_MHz": 14.1, "highest_NQR_line_MHz": 7.06}, "Ba2": {"Vzz_1e21_V_per_m2": -5.78, "asymmetry": 0.29, "isotope": "137Ba", "quadrupole_coupling_size_MHz": 33.0, "highest_NQR_line_MHz": 16.7}, "Ba3": {"Vzz_1e21_V_per_m2": 6.43, "asymmetry": 0.9, "isotope": "137Ba", "quadrupole_coupling_size_MHz": 36.7, "highest_NQR_line_MHz": 20.7}, "Pd1": {"Vzz_1e21_V_per_m2": 8.42, "asymmetry": 0.27, "isotope": "105Pd", "quadrupole_coupling_size_MHz": 134, "highest_NQR_line_MHz": 39.7}, "Pd2": {"Vzz_1e21_V_per_m2": -6.61, "asymmetry": 0.87, "isotope": "105Pd", "quadrupole_coupling_size_MHz": 105, "highest_NQR_line_MHz": 28.5}, "Pd3": {"Vzz_1e21_V_per_m2": 7.67, "asymmetry": 0.53, "isotope": "105Pd", "quadrupole_coupling_size_MHz": 122, "highest_NQR_line_MHz": 35.0}, "Au": {"Vzz_1e21_V_per_m2": 31.2, "asymmetry": 0.13, "Vzz_axis": "at 89° to its shortest bond (to Pd)", "isotope": "197Au", "quadrupole_coupling_size_MHz": 413, "highest_NQR_line_MHz": 207}}}, "ground_state": {"method": "r²SCAN", "program": "our DFT code", "energy_above_hull_meV_per_atom": 56, "magnetic_order": "none"}, "notes_on_the_results": {"notes": ["By Löwdin's projections in our DFT code, Au's d orbitals hold 9.70 electrons, and dxy + dx²−y² − (dxz + dyz)/2 − dz² is −0.01, with z along the axis of Vzz. These counts move charge from anions to cations, so they compare only between sites with like neighbours, and to about 0.03 electron. A positive imbalance makes Vzz more positive, but uneven p orbitals, which aren't counted, often outweigh it.", "The gradient at Pd1, Pd2 and Pd3 is what is left of large parts that cancel. In our repeats of gradients over 0.3 × 10²¹ V/m² that passed our other checks, our DFT code's and VASP's sizes differed by over a quarter at 3 of 36 sites of Pd.", "The gradient at Au is less sure than the known error says. Those of linear gold(I) were 11 to 38% too small, and those of square-planar gold(III) up to 1.9 mm/s off, most of all where the measured one is near zero.", "At Ba1, Ba2, Ba3, Pd1, Pd2 and Pd3, a coarser mesh of k-points may change the gradient by up to a quarter, or by 0.04 × 10²¹ V/m² where it is small.", "Where the asymmetry is near 1, Vzz's sign and axis say little."]}, "run_times": {"this_property": ["Our DFT code, r²SCAN single point with electric field gradients (14 atoms, 540 k-points): 47 s on 16 vCPUs (Intel Xeon).", "Our DFT code, r²SCAN single point with electric field gradients on a coarser k-mesh as a check (14 atoms, 225 k-points): 82 s on 4 vCPUs (Intel Xeon).", "Our DFT code, r²SCAN single point (14 atoms, 225 k-points): 29 s on 16 vCPUs (AMD EPYC).", "Together these used 26 vCPU-minutes."]}}